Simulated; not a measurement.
{"formula": "PbCrO(BO3)", "space_group": "Pnma", "property": "a calculation that gave no result", "of": {"calculation": "magnetocrystalline anisotropy", "settings": {"functional": "r2SCAN", "self-consistent": false}}, "method": {"name": "magnetocrystalline anisotropy, for the crystal as relaxed in r²SCAN+U (U = 1 eV on Cr)", "program": "dft"}, "notes": ["The remaining notes are on the crystal's structure and ground state.", "In our tests on oxides, the gap in r²SCAN with a U missed measured ones by 0.5 eV on average, and was about as often too wide as too narrow.", "With spin–orbit coupling a gap in r²SCAN+U is usually too narrow, so it needn't be nearer the real one than the gap without.", "r²SCAN+U can choose the wrong magnetic order, or give one to a crystal that really has none."], "structure": {"cell": {"a": 7.079, "b": 5.974, "c": 8.087}, "sites": [["Pb", "4c", 0.0698, 0.25, 0.3654], ["Cr", "4a", 0, 0, 0], ["B", "4c", 0.276, 0.25, 0.7652], ["O", "4c", 0.1688, 0.25, 0.9084], ["O", "4c", 0.3973, 0.25, 0.3772], ["O", "8d", 0.1695, 0.5501, 0.195]], "relaxed_in": "r²SCAN+U (U = 1 eV on Cr)", "starting_structure": "a measured one from the Crystallography Open Database"}, "ground_state": {"method": "r²SCAN+U", "program": "dft", "energy_above_hull_meV_per_atom": 0, "magnetic_order": "antiferromagnetic"}, "notes_on_the_results": {"notes": ["The anisotropy is not settled, since the spins' response to spin–orbit coupling comes out unstable. An unstable response may be the method's fault, or the calculated collinear order may be no minimum."]}, "run_times": {"this_calculation": ["r²SCAN single point with force-theorem magnetic anisotropy, stopped by an error, 3 runs (28 atoms, 36 k-points, spin-polarised): 44 s to 1.7 min each on 16 vCPUs (AMD EPYC), summing to 3.2 min."]}}